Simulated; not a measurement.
{"formula": "InSe", "space_group": "P6_3/mmc", "property": "point defect", "of": {"defect": "interstitial H"}, "method": {"name": "HSE06 supercell at one k-point, with the atoms held where r²SCAN+rVV10 left them after a search in PBEsol, and corrected for its size", "program": "VASP 6.6.1, with our DFT code for the band gap and the permittivities, and pydefect 0.10.1 for the correction", "known_error": "Hydrogen's levels were 0.09 eV from measured ones on average in eight semiconductors."}, "notes": ["Charges from +1 to −1 were calculated, in a supercell of 56 atoms whose images lie 10.6 Å apart. There, at one mean-value k-point, away from Γ, VASP relaxed 13 defect structures with PBEsol, and then, with r²SCAN+rVV10, the best at each charge that the defect held. A relaxation stops, often at its first step in the second functional, once it is predicted to gain under 4 meV more in the first or 8 meV in the second, and that gain is counted. One that runs out of steps may have up to 50 meV left. The size correction (after Kumagai and Oba) uses a static permittivity of 7.4 to 10.5 by axis.", "Only the nearest neighbours are listed, so longer bonds may be left out."], "caution": "The crystal's structure or ground state is in some doubt; see the notes after the results.", "values": {"host_band_gap_eV": 1.2, "stable_charges": [1, -1], "transition_levels": [{"charges": "+1/-1", "above_valence_band_eV": 0.93, "below_conduction_band_eV": 0.28}]}, "structure": {"cell": {"a": 4.017, "c": 16.931}, "sites": [["In", "4f", "1/3", "2/3", 0.1677], ["Se", "4f", "1/3", "2/3", 0.5928]], "relaxed_in": "r²SCAN+rVV10", "starting_structure": "a calculated one from the Materials Project"}, "ground_state": {"method": "r²SCAN+rVV10", "program": "our DFT code", "energy_above_hull_meV_per_atom": 0, "magnetic_order": "none"}, "notes_on_the_results": {"notes": ["VASP then ran HSE06 on three of the defect's structures and on the perfect cell, with the atoms held. Those are the states that were stable in r²SCAN or might become so, and the hybrid hasn't tested any other charge. The valence-band top is the perfect cell's highest level, moved by r²SCAN's step from its k-point to the true top, and the gap of 1.2 eV is HSE06's by our DFT code.", "As the Fermi level rises through the gap, the defect's charge goes from +1 to −1. (+1/−1) lies 0.93 eV above the valence-band top and 0.28 eV below the conduction-band bottom. It takes more than one electron at once (negative U), and there the charge 0 lies 0.25 eV higher by a hydrogen-like estimate.", "Counting from the valence-band top, the study from r²SCAN+rVV10's energies, in the same gap, has (+1/−1) at 0.78 eV.", "At a charge of +1, it has 1 Se at 1.49 Å. At a charge of −1, it has 3 In at 2.05 to 2.39 Å.", "The remaining notes are on the crystal's structure and ground state.", "At its size, the gap in r²SCAN+rVV10 is typically 20 to 40% too narrow, by our tests, and can be under half the real one."]}, "run_times": {"this_property": ["Our DFT code, r²SCAN single point, 2 runs (8 atoms): 5 s (72 k-points) and 9 s (243 k-points) on 4 vCPUs (Intel Xeon 6975P-C).", "Our DFT code, r²SCAN single point with band energies, 3 runs (8 atoms): from 6 s (98 k-points, bands at 4 k-points) to 9 s (128 k-points, bands at 78 k-points) on 4 vCPUs, summing to 23 s.", "Our DFT code, HSE06 single point (8 atoms, 98 k-points): 26 s on 16 vCPUs (AMD EPYC).", "Our DFT code, r²SCAN DFPT Γ-point phonons, permittivity and Born charges with their ground state (8 atoms, 128 k-points, 128-point k-mesh for the density and further k-points of its own for the field's response): 24 s on 16 vCPUs (AMD EPYC).", "pydefect, finite-size charge corrections, 15 runs: 2 to 3 s each on 4 vCPUs (AMD EPYC), summing to 33 s.", "Its runs, timed or not, include those on the perfect crystal, and the semilocal search for the defect's structures."]}}